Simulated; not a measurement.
{"formula": "Sr3Zn3Al8", "space_group": "Immm", "property": "plasma frequency and Fermi velocity", "method": {"name": "r²SCAN", "program": "The DFT code and BoltzTraP2 26.3.1", "known_error": "In our tests on 28 metals, its plasma frequencies missed the measured ones by 13% in the median and were mostly too high, most of all in the magnets Fe and FeSn, at 1.7 and 2.6 times the measured."}, "notes": ["BoltzTraP2 interpolated the bands from 2236 irreducible k-points. The sums over the Fermi surface are at 300 K, without spin–orbit coupling. The plasma frequency is Drude's, unscreened. All electrons are taken to have one mean free path λ, which isn't calculated. Correlations that make electrons heavier are left out."], "structure": {"cell": {"a": 4.512, "b": 10.229, "c": 12.902}, "sites": [["Sr", "2a", 0, 0, 0], ["Sr", "4i", 0, 0, 0.3094], ["Zn", "2d", 0.5, 0, 0.5], ["Zn", "4h", 0, 0.2123, 0.5], ["Al", "8l", 0, 0.2809, 0.1315], ["Al", "8l", 0, 0.3634, 0.3379]], "relaxed_in": "r²SCAN", "starting_structure": "a calculated one from the Alexandria database"}, "values": {"plasma_frequency_eV": 3.94, "rms_fermi_velocity_1e5_m_per_s": 5.93, "resistivity_times_mean_free_path_1e-16_ohm_m2": 19.9, "lowest_plasma_frequency_eV": 3.59, "highest_plasma_frequency_eV": 4.27, "resistivity_times_mean_free_path_along_best_axis_1e-16_ohm_m2": 17.1, "resistivity_times_mean_free_path_along_worst_axis_1e-16_ohm_m2": 24.8}, "ground_state": {"method": "r²SCAN", "program": "dft", "energy_above_hull_meV_per_atom": 119, "magnetic_order": "none"}, "notes_on_the_results": {"notes": ["The plasma frequency is 4.27 eV along a, 3.93 along b and 3.59 along c, with a root mean square of 3.94. On their own k-mesh, these sums have 0.36 states per eV and atom at the Fermi level.", "The resistivity times λ is 17.1 × 10⁻¹⁶ Ω m² along a, 19.2 along b and 24.8 along c, with a harmonic mean of 19.9."]}, "run_times": {"this_property": ["r²SCAN single point with band energies, 10 runs (14 atoms, 160 k-points): from 8 s (bands at 120 k-points) to 61 s (bands at 1,118 k-points) on 16 vCPUs, summing to 4.0 min.", "BoltzTraP2, band interpolation and Boltzmann transport, 5 runs (14 atoms): from 5 s (7 bands, 54 irreducible k-points) to 29 s (8 bands, 2,236 irreducible k-points) on 4 vCPUs (Intel Xeon), summing to 58 s.", "Together these used 68 vCPU-minutes."]}}